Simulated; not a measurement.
{"formula": "CoPt3O8", "space_group": "R-3m", "property": "magnetic ordering temperature, exchange couplings and magnons", "method": {"name": "r²SCAN+rVV10 fit to collinear orders' energies, with a classical Monte Carlo", "program": "The DFT code and UppASD 6.0.2", "known_error": "On insulators in our tests, it came within a quarter of the measured ordering temperature for 8 of 17, and was mostly too high."}, "notes": ["These values belong to the calculated collinear order, which may well not be the real one, and another order would have others.", "The couplings are from the energies of collinear orders, with the relaxed crystal held. 6 runs were made, in cells of up to 24 atoms. The k-meshes have 72 to 108 points.", "They are fitted to E = −Σ J e·e over pairs of unit vectors, so a positive J favours parallel spins. There are 3 couplings, out to 8.2 Å, which take in those of longer bonds. They have as many terms as there are energies, so nothing tests the fit.", "The magnons are from linear spin-wave theory without anisotropy.", "The Curie–Weiss temperature is much rougher than an ordering temperature, and can have the wrong sign where couplings compete.", "A coupling's neighbours are the number of such pairs that an atom of its first site has, on average.", "With the same couplings, quantum spins S would have mean-field and Curie–Weiss temperatures (S + 1)/S times as large as these classical ones.", "The values leave out spin–orbit coupling.", "The remaining notes are on the crystal's structure and ground state.", "Without a U, the gap in r²SCAN+rVV10 of a compound with moments on an open d shell can be several times too narrow.", "r²SCAN+rVV10 can choose the wrong magnetic order, or give one to a crystal that really has none."], "caution": "The crystal's structure or ground state is in some doubt; see the notes after the results.", "structure": {"cell": {"a": 6.081, "c": 12.753}, "sites": [["Co", "3a", 0, 0, 0], ["Pt", "9e", 0.5, 0, 0], ["O", "6c", 0, 0, 0.2574], ["O", "18h", 0.1587, 0.8413, 0.0718]], "relaxed_in": "r²SCAN+rVV10", "starting_structure": "a calculated one from the Alexandria database"}, "values": {"neel_temperature_K": 16, "mean_field_temperature_K": 22, "curie_weiss_temperature_K": 15, "model_keeps_the_order": true, "magnon_bandwidth_meV": 16, "fastest_magnon_speed_km_per_s": 2.9, "slowest_magnon_speed_km_per_s": 1.2, "mean_spins_with_what_they_induce_μB": {"Co": 1.0}, "chief_couplings": [{"pair": "Co–Co", "distance_Å": 5.51, "neighbours": 6, "spins": "opposed", "J_meV": -0.09}, {"pair": "Co–Co", "distance_Å": 6.08, "neighbours": 6, "spins": "parallel", "J_meV": 0.8}, {"pair": "Co–Co", "distance_Å": 8.21, "neighbours": 6, "spins": "opposed", "J_meV": -0.06}]}, "ground_state": {"method": "r²SCAN+rVV10", "program": "dft", "energy_above_hull_meV_per_atom": 98, "magnetic_order": "antiferromagnetic", "kind_of_order_is_decided_in_this_method": false}, "notes_on_the_results": {"notes": ["All of one atom's couplings add up to: Co +5.70 meV. In such a sum each counts as positive where it favours this order. In the model, parallel spins lie 0.92 meV per spin above this order, with the structure held.", "In the model this order is stable against every small turn, so no spiral, canting or other order lies lower.", "The remaining notes are on the crystal's structure and ground state.", "The magnetic order is undecided, since the lowest states are too close to rank with confidence."]}, "run_times": {"this_property": ["r²SCAN+rVV10 single point, 6 runs (24 atoms, spin-polarised): from 12 s (108 k-points) to 19 s (72 k-points) on 16 vCPUs (AMD EPYC), summing to 95 s.", "UppASD, classical Heisenberg Monte Carlo temperature scan with the model's ground state and spin waves (2 spins and 18 couplings per cell, supercells of some thousands of spins): 28 s on 16 vCPUs (AMD EPYC).", "Together these used 33 vCPU-minutes."]}}